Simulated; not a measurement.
{"formula": "Ti2N", "space_group": "R-3m", "property": "optical response and colour of a metal", "method": {"name": "r²SCAN", "program": "dft", "known_error": "In our tests on 21 metals, its reflectance near 633 nm missed the measured one by 4 percentage points in the median, but by 19 to 28 in copper, TiN and AuAl₂, and in an earlier test by 38 in VN."}, "notes": ["The spectrum is that of independent particles, without local fields or spin–orbit coupling. The free electrons' damping isn't calculated, but taken as 0.1 eV. The transitions between bands are smeared by 0.1 eV, and their lifetimes, which would smooth peaks and dips, are left out.", "A reflectance is a flat surface's at normal incidence, and the colour is that of its mirror reflection in daylight. They and ε are means over polarisations. The film is free-standing and has that mean ε, and the sunlight is AM1.5G. The sphere is far smaller than the wavelength, and a value for a range is a mean over photon energy.", "These are the figures of the magnetic order that is given, and can change much with that order. The plasma energy and colour can be far off if the moments are false.", "The lowest plasmon is taken as the first energy at which ε₁ rises through zero with an ε₂ under 2, or under 5 if that zero is sharp. The strongest peak of energy loss can lie far higher. Over 8 eV ε₁ often grazes zero, so the plasmon can be many eV wide, and another zero could have counted. Its energy hasn't been tested against measurement."], "caution": "The crystal's structure or ground state is in some doubt; see the notes after the results.", "structure": {"cell": {"a": 3.004, "c": 14.359}, "sites": [["Ti", "6c", 0, 0, 0.2543], ["N", "3a", 0, 0, 0]], "relaxed_in": "r²SCAN", "starting_structure": "a calculated one from the Alexandria database"}, "values": {"unscreened_plasma_energy_of_free_electrons_eV": 3.34, "least_unscreened_plasma_energy_over_polarisations_eV": 2.13, "polarisation_of_plasmon_and_onset": "across c", "lowest_plasmon_eV": 14.37, "interband_onset_eV": null, "reflectance_percent": {"450 nm": 48, "550 nm": 50, "633 nm": 51, "650 nm": 52}, "permittivity_at_633_nm": {"ε1": 1.2, "ε2": 18}, "interband_ε2": {"0.5 eV": 56, "0.75 eV": 51, "1 eV": 28, "1.25 eV": 24, "1.5 eV": 22, "2 eV": 18, "3 eV": 15, "5 eV": 8.1}, "colour_CIELAB": {"L*": 76, "a*": 0, "b*": 2, "C*": 2}, "sunlight_absorbed_by_an_opaque_piece_percent": 45, "daylight_through_a_10_nm_film_percent": 26, "width_of_hyperbolic_range_eV": 0.0, "absorption_of_a_small_sphere_in_water_um2_per_um3": {"400 to 700 nm": 15, "700 to 1350 nm": 5.7}, "mean_interband_ε2_from_800_to_2500_nm": 35}, "ground_state": {"method": "r²SCAN", "program": "dft", "energy_above_hull_meV_per_atom": 77, "magnetic_order": "antiferromagnetic"}, "notes_on_the_results": {"notes": ["The free electrons' plasma energy is 3.34 eV (3.8 across c and 2.1 along c). The plasmon is given for light polarised across c, where the crystal conducts best. That polarisation's ε₁ first rises through zero at 1.14 eV, but with an ε₂ of 23 that is too damped to count as a plasmon. The lowest zero that is sharp, or has little loss, is the plasmon at 14.37 eV. By axis, the lowest plasmons are: none under 8 eV (a zero at 1.14 eV is too damped) across c and 5.96 eV (a zero at 0.17 eV is too damped) along c.", "Up to 8 eV, the mean ε₂ of the transitions between bands has local peaks of 57 at 0.6 eV and 8.4 at 5.1 eV. For light polarised across c, the ε₂ of the transitions between bands is already over 1 at 0.3 eV, the lowest energy that is looked at, so no onset is given. A clear window, in which it stays under 1 just above the plasmon, is looked for only where the plasmon lies under 5 eV.", "Between 0.5 and 5 eV, a small sphere of it in water absorbs with its most prominent peak at 4.56 eV, where its cross-section for each volume is 61 μm² per μm³ and ε is −0.86 + 6.7i for the polarisation that absorbs most. The sphere's plasmon needs ε₁ near −3.5 and a small ε₂.", "From 2.20 eV to 2.97 eV, ε₁ is negative for one polarisation and positive for another, and that is the widest of several such stretches. But to count as hyperbolic it has to be larger in size than ε₂ in both, and no such range is 0.05 eV wide. Within that stretch it comes nearest at 2.45 eV, where ε is 1.7 + 16i across c and −1.8 + 17i along c.", "The remaining notes are on the crystal's structure and ground state.", "The crystal lies 77 meV per atom above another structure of this formula, a measured one (COD 1100031) in space group P4_2/mnm.", "DFT often gives a metal weak moments that the real one lacks, so this one's may not be real."]}, "run_times": {"this_property": ["r²SCAN single point with independent-particle optics (6 atoms, 3,456 k-points, 75 bands, k·p interpolation between the k-points, spin-polarised): 31 s on 16 vCPUs (AMD EPYC)."]}}